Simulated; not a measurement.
{"formula": "Mg2Cd2TeSe3", "space_group": "C2", "property": "phonon spectrum", "method": {"name": "harmonic phonons by finite displacements in r²SCAN+rVV10", "program": "The DFT code for the forces and phonopy 4.13 for the interpolation, with our own scripts for the force constants and sums", "known_error": "In our tests of r²SCAN on insulators without moments, the highest optical frequency at Γ, without any longitudinal shift, was typically 1.3% from the measured one (91 crystals) and the entropy at 298 K 1.2% (62), with nine in ten within about 6 and 4%, but one soft polar mode was 30% too low."}, "notes": ["The force constants are from frozen waves at 6 distinct wavevectors, on a superlattice that is at least 12 Å across.", "The LO–TO splitting is from Born charges and ε∞ found by perturbation theory with r²SCAN.", "The optical frequencies at Γ are without the shift of the longitudinal modes.", "The sums over the modes are given whether or not the crystal survives to each temperature, and leave out anharmonicity and thermal expansion.", "An instability between the calculated wavevectors could be missed, as could a weak one to a uniform strain.", "The Debye temperature is that of a Debye spectrum with the same mean frequency, and can lie far from the usual one, which rests on the sound waves.", "The dispersion's lines are in the reciprocal axes of the conventional cell, and run from Γ up to the wave that doubles the primitive cell. A point with * is interpolated, which is least sure for the lowest branches, and can make a real mode imaginary. At ζ = 0 the longitudinal modes have their shift for that direction.", "Wavevectors q are in the reciprocal axes of the conventional cell.", "The values leave out spin–orbit coupling.", "The remaining notes are on the crystal's structure and ground state.", "The gap in r²SCAN+rVV10 is typically 20 to 30% too narrow, by our tests.", "With spin–orbit coupling a gap in r²SCAN+rVV10 is usually too narrow, so it needn't be nearer the real one than the gap without."], "structure": {"cell": {"a": 13.672, "b": 6.128, "c": 6.129, "beta": 116.44}, "sites": [["Mg", "4c", 0.132, 0, 0.3975], ["Cd", "4c", 0.128, 0.4753, 0.8691], ["Te", "2a", 0, 0.7496, 0], ["Se", "2b", 0, 0.2245, 0.5], ["Se", "4c", 0.25, 0.2359, 0.2595]], "relaxed_in": "r²SCAN+rVV10", "starting_structure": "a calculated one from the Open Quantum Materials Database"}, "values": {"has_imaginary_modes": false, "highest_frequency_cm-1": 313, "optical_frequencies_at_gamma_cm-1": [48, 48, 63, 65, 81, 83, 144, 147, 152, 159, 160, 167, 170, 173, 178, 255, 259, 274, 274, 284, 291], "highest_longitudinal_frequency_at_gamma_cm-1": 313, "frequencies_at_zone_boundary_cm-1": {"q = (1/2, 1/2, 1/2)": [34, 36, 37, 39, 45, 50, 70, 77, 119, 126, 139, 147, 155, 167, 170, 172, 177, 181, 256, 267, 275, 278, 289, 297], "q = (1, 0, 0)": [36, 39, 41, 47, 51, 52, 61, 68, 100, 107, 152, 153, 159, 167, 167, 170, 180, 182, 254, 269, 275, 285, 299, 301], "q = (0, 0, 1/2)": [37, 45, 50, 51, 56, 62, 81, 83, 90, 117, 140, 148, 156, 159, 170, 176, 180, 180, 258, 264, 272, 284, 285, 300], "q = (1/2, 1/2, 0)": [37, 45, 47, 53, 58, 62, 76, 80, 103, 115, 140, 143, 154, 162, 174, 176, 177, 181, 253, 267, 279, 281, 284, 299], "q = (1, 0, 1/2)": [38, 42, 47, 53, 58, 65, 74, 83, 105, 117, 136, 142, 154, 164, 172, 176, 178, 181, 257, 260, 272, 283, 288, 300]}, "dispersion_cm-1": {"(ζ, 0, 0)": {"ζ = 0": [0, 0, 0, 48, 48, 63, 67, 81, 83, 144, 148, 153, 159, 160, 170, 171, 173, 188, 259, 261, 274, 275, 291, 307], "ζ = 1/4*": [12, 13, 25, 47, 49, 62, 66, 79, 81, 145, 149, 153, 156, 160, 167, 171, 176, 187, 257, 264, 272, 278, 292, 306], "ζ = 1/2*": [24, 25, 45, 46, 49, 58, 65, 75, 76, 139, 149, 151, 156, 162, 167, 171, 179, 185, 255, 268, 272, 281, 294, 305], "ζ = 3/4*": [33, 35, 43, 47, 51, 53, 64, 71, 84, 123, 151, 153, 158, 165, 167, 170, 180, 183, 254, 269, 274, 284, 297, 302], "ζ = 1": [36, 39, 41, 47, 51, 52, 61, 68, 100, 107, 152, 153, 159, 167, 167, 170, 180, 182, 254, 269, 275, 285, 299, 301]}, "(0, ζ, 0)": {"ζ = 0": [0, 0, 0, 48, 48, 63, 65, 81, 84, 146, 147, 153, 160, 162, 167, 172, 178, 179, 255, 263, 274, 284, 286, 307], "ζ = 1/4*": [24, 28, 43, 49, 55, 61, 64, 79, 85, 139, 140, 151, 159, 163, 171, 173, 178, 178, 254, 264, 277, 283, 283, 304], "ζ = 1/2*": [36, 43, 46, 49, 63, 64, 73, 78, 100, 124, 130, 148, 156, 159, 175, 176, 177, 180, 253, 267, 278, 282, 285, 298], "ζ = 3/4*": [39, 44, 44, 51, 54, 62, 63, 72, 107, 113, 137, 151, 156, 163, 173, 174, 179, 182, 254, 272, 273, 285, 293, 297], "ζ = 1": [36, 39, 41, 47, 51, 52, 61, 68, 100, 107, 152, 153, 159, 167, 167, 170, 180, 182, 254, 269, 275, 285, 299, 301]}, "(0, 0, ζ)": {"ζ = 0": [0, 0, 0, 48, 48, 63, 66, 81, 83, 144, 148, 157, 159, 161, 168, 170, 173, 186, 259, 260, 274, 284, 291, 302], "ζ = 1/8*": [13, 17, 27, 47, 52, 61, 65, 81, 83, 141, 147, 155, 158, 163, 167, 171, 174, 185, 257, 262, 273, 284, 290, 302], "ζ = 1/4*": [24, 32, 46, 50, 56, 60, 63, 80, 84, 134, 144, 153, 156, 162, 169, 174, 176, 183, 257, 264, 273, 283, 288, 301], "ζ = 3/8*": [33, 43, 47, 51, 58, 62, 78, 80, 84, 124, 142, 149, 156, 160, 170, 176, 179, 181, 258, 264, 273, 283, 287, 300], "ζ = 1/2": [37, 45, 50, 51, 56, 62, 81, 83, 90, 117, 140, 148, 156, 159, 170, 176, 180, 180, 258, 264, 272, 284, 285, 300]}}, "density_of_states": {"bin_width_cm-1": 20, "percent_of_modes": [0, 7, 16, 10, 3, 2, 7, 10, 17, 4, 0, 0, 4, 9, 11, 1]}, "mean_frequency_cm-1": 151, "mean_frequency_by_element_cm-1": {"Mg": 245, "Cd": 98, "Te": 105, "Se": 139}, "debye_temperature_of_the_mean_frequency_K": 290, "widest_gap_cm-1": 64, "branch_groups": [{"branches": 18, "range_cm-1": [0, 189], "kinetic_energy_percent": {"Se": 45, "Cd": 33, "Te": 16}}, {"branches": 6, "range_cm-1": [253, 313], "kinetic_energy_percent": {"Mg": 83, "Se": 14}}], "zero_point_energy_meV_per_atom": 28.1, "vibrational_free_energy_meV_per_atom": {"50 K": 27, "100 K": 21, "200 K": -3, "298 K": -39, "600 K": -190, "1000 K": -449}, "vibrational_entropy_J_per_K_mol_atoms": {"50 K": 6.9, "100 K": 16.0, "200 K": 29.7, "298 K": 38.9, "600 K": 55.8, "1000 K": 68.4}, "isochoric_heat_capacity_J_per_K_mol_atoms": {"50 K": 9.6, "100 K": 16.8, "200 K": 22.1, "298 K": 23.6, "600 K": 24.6, "1000 K": 24.8}, "isochoric_specific_heat_at_298_K_J_per_g_K": 0.296, "mean_on_site_force_constant_N_per_m": {"Mg": 94, "Cd": 85, "Te": 111, "Se": 111}, "rms_displacement_along_one_axis_at_298_K_Å": {"Mg": 0.132, "Cd": 0.143, "Te": 0.125, "Se": 0.122}, "rms_displacement_along_one_axis_at_0_K_Å": {"Mg": 0.062, "Cd": 0.048, "Te": 0.043, "Se": 0.047}, "rms_displacement_by_axis_at_298_K_Å": {"Mg": {"a": 0.13, "b": 0.132, "c": 0.133}, "Cd": {"a": 0.142, "b": 0.144, "c": 0.143}, "Te": {"a": 0.127, "b": 0.124, "c": 0.125}, "Se": {"a": 0.12, "b": 0.123, "c": 0.123}}}, "ground_state": {"method": "r²SCAN+rVV10", "program": "dft", "energy_above_hull_meV_per_atom": 49, "magnetic_order": "none"}, "notes_on_the_results": {"notes": ["The zone's boundary is listed only where a wave doubles the cell. The softest mode there has 52% of its kinetic energy on Cd, 28% on Te and 18% on Se. Cd moves furthest."]}, "run_times": {"this_property": ["r²SCAN+rVV10 single point (8 atoms, 128 k-points): 31 s on 4 vCPUs (AMD EPYC).", "r²SCAN+rVV10 single point, 113 runs: from 9 s (8 atoms, 128 k-points) to 69 s (16 atoms, 64 k-points) on 16 vCPUs, summing to 57 min.", "r²SCAN DFPT permittivity and Born charges with their ground state (8 atoms, 72 k-points, 7×7×7 k-mesh for the density and further k-points of its own for the field's response): 96 s on 16 vCPUs (Intel Xeon).", "phonopy, phonon spectrum and thermal properties from given force constants (8 atoms): 3 s on 4 vCPUs (AMD EPYC).", "phonopy, phonon density of states from given force constants (8 atoms): 2 s on 4 vCPUs (AMD EPYC).", "phonopy, phonon dispersion from given force constants (8 atoms): 1 s on 4 vCPUs (AMD EPYC).", "Together these used 16 vCPU-hours."]}}